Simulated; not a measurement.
{"formula": "Mg5NiAu6", "space_group": "Immm", "property": "optical response and colour of a metal", "method": {"name": "r²SCAN", "program": "dft", "known_error": "In our tests on 21 metals, its reflectance near 633 nm missed the measured one by 4 percentage points in the median, but by 19 to 28 in copper, TiN and AuAl₂, and in an earlier test by 38 in VN."}, "notes": ["The spectrum is that of independent particles, without local fields or spin–orbit coupling. The free electrons' damping isn't calculated, but taken as 0.1 eV. The transitions between bands are smeared by 0.1 eV, and their lifetimes, which would smooth peaks and dips, are left out.", "A reflectance is a flat surface's at normal incidence, and the colour is that of its mirror reflection in daylight. They and ε are means over polarisations. The film is free-standing and has that mean ε, and the sunlight is AM1.5G. The sphere is far smaller than the wavelength, and a value for a range is a mean over photon energy.", "r²SCAN puts the filled d bands of Au too high, so any transitions from them begin too low, in a true metal by some tenths of an eV.", "The lowest plasmon is taken as the first energy at which ε₁ rises through zero with an ε₂ under 2, or under 5 if that zero is sharp."], "values": {"unscreened_plasma_energy_of_free_electrons_eV": 6.34, "least_unscreened_plasma_energy_over_polarisations_eV": 6.08, "polarisation_of_plasmon_and_onset": "none, as they are those of the mean ε", "lowest_plasmon_eV": null, "interband_onset_eV": null, "reflectance_percent": {"450 nm": 76, "550 nm": 77, "633 nm": 77, "650 nm": 77}, "permittivity_at_633_nm": {"ε1": -22, "ε2": 21}, "interband_ε2": {"0.5 eV": 68, "0.75 eV": 52, "1 eV": 41, "1.25 eV": 34, "1.5 eV": 30, "2 eV": 19, "3 eV": 6.1, "5 eV": 2.8}, "plasmonic_quality_−ε1/ε2_at_633_nm": 1.1, "colour_CIELAB": {"L*": 90, "a*": 0, "b*": 1, "C*": 1}, "sunlight_absorbed_by_an_opaque_piece_percent": 22, "daylight_through_a_10_nm_film_percent": 21, "width_of_hyperbolic_range_eV": 0.0, "absorption_of_a_small_sphere_in_water_um2_per_um3": {"400 to 700 nm": 12, "700 to 1350 nm": 2.9}, "mean_interband_ε2_from_800_to_2500_nm": 42}, "structure": {"cell": {"a": 4.512, "b": 6.587, "c": 13.525}, "sites": [["Mg", "2a", 0, 0, 0], ["Mg", "4i", 0, 0, 0.3296], ["Mg", "4j", 0.5, 0, 0.1657], ["Ni", "2d", 0.5, 0, 0.5], ["Au", "4h", 0, 0.2351, 0.5], ["Au", "8l", 0, 0.259, 0.1602]], "relaxed_in": "r²SCAN", "starting_structure": "a calculated one from the Alexandria database"}, "ground_state": {"method": "r²SCAN", "program": "dft", "energy_above_hull_meV_per_atom": 39, "magnetic_order": "none"}, "notes_on_the_results": {"notes": ["The free electrons' plasma energy is 6.34 eV (6.6 along a, 6.3 along b and 6.1 along c). The mean ε₁ first rises through zero at 8.03 eV, but with an ε₂ of 2.1 that is too damped to count as a plasmon. With such a loss a zero counts only if its width is under a fifth of its energy, and this one's width is 4.93 eV. The mean ε has no plasmon up to 22 eV.", "Up to 8 eV, the mean ε₂ of the transitions between bands has a local peak of 3.9 at 6.0 eV. It is already over 1 at 0.3 eV, the lowest energy that is looked at, so no onset is given.", "Between 0.5 and 5 eV, a small sphere of it in water absorbs with its most prominent peak at 4.32 eV, where its cross-section for each volume is 166 μm² per μm³ and ε is −2.8 + 2.6i for the polarisation that absorbs most. The sphere's plasmon needs ε₁ near −3.5 and a small ε₂.", "From 5.41 eV to 5.66 eV, ε₁ is negative for one polarisation and positive for another. But to count as hyperbolic it has to be larger in size than ε₂ in both, and no such range is 0.05 eV wide. Within that stretch it comes nearest at 5.52 eV, where ε is 0.11 + 3.5i along a, −0.01 + 3.7i along b and −0.17 + 3.2i along c."]}, "run_times": {"this_property": ["r²SCAN single point with independent-particle optics (12 atoms, 320 k-points, 160-point k-mesh for the optics, 159 bands, k·p interpolation between the k-points): 3.1 min on 4 vCPUs (Intel Xeon)."]}}